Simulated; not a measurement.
{"formula": "Sr2InReO6", "space_group": "P2_1/c", "property": "phonon spectrum", "method": {"name": "harmonic phonons by finite displacements in r²SCAN", "program": "The DFT code for the forces and phonopy 4.13 for the interpolation, with our own scripts for the force constants and sums", "known_error": "In our tests of r²SCAN on magnetic insulators, mostly with a U, the highest optical frequency at Γ, without any longitudinal shift, was typically 1% from the measured one and at worst 35% (17 crystals), and the entropy, which lacks the spins' part, up to 22% too low (4)."}, "notes": ["The force constants are from frozen waves at 8 distinct wavevectors, on a superlattice that is at least 11 Å across.", "The sums over the modes are given whether or not the crystal survives to each temperature, and leave out anharmonicity, thermal expansion and the spins' part.", "An instability between the calculated wavevectors could be missed, as could a weak one to a uniform strain.", "The Debye temperature is that of a Debye spectrum with the same mean frequency, and can lie far from the usual one, which rests on the sound waves.", "The dispersion's lines are in the reciprocal axes of the conventional cell, and run from Γ up to the wave that doubles the primitive cell. A point with * is interpolated, which is least sure for the lowest branches, and can make a real mode imaginary. Without the LO–TO splitting, its longitudinal modes may be too low at ζ = 0, and any interpolated point is less sure.", "Wavevectors q are in the reciprocal axes of the conventional cell.", "The values leave out spin–orbit coupling.", "The remaining notes are on the crystal's structure and ground state.", "The magnetic orders were compared without spin–orbit coupling, which is strong on Re, and can change which is lowest.", "r²SCAN can choose the wrong magnetic order, or give one to a crystal that really has none."], "caution": "Some of these results are doubtful; see the notes after them.", "structure": {"cell": {"a": 5.714, "b": 5.737, "c": 9.912, "beta": 125.65}, "sites": [["Sr", "4e", 0.2558, 0.0312, 0.7489], ["In", "2a", 0, 0, 0], ["Re", "2d", 0.5, 0, 0.5], ["O", "4e", 0.1964, 0.0126, 0.2628], ["O", "4e", 0.259, 0.7074, 0.0382], ["O", "4e", 0.335, 0.2273, 0.0331]], "relaxed_in": "r²SCAN", "starting_structure": "a calculated one from the Open Quantum Materials Database"}, "values": {"has_imaginary_modes": false, "highest_frequency_cm-1": 789, "optical_frequencies_at_gamma_cm-1": [85, 98, 102, 105, 107, 109, 114, 115, 123, 129, 136, 136, 139, 142, 143, 146, 153, 167, 189, 200, 206, 210, 213, 217, 226, 233, 245, 254, 255, 262, 268, 285, 299, 313, 318, 327, 334, 343, 355, 367, 368, 369, 404, 415, 422, 516, 549, 551, 563, 565, 571, 577, 584, 596, 598, 714, 789], "frequencies_at_zone_boundary_cm-1": {"q = (0, 0, 1/2)": [58, 58, 62, 62, 106, 106, 110, 110, 112, 112, 123, 123, 126, 126, 141, 141, 154, 154, 161, 161, 167, 167, 184, 184, 207, 207, 228, 228, 237, 237, 253, 253, 272, 272, 295, 295, 317, 317, 339, 339, 348, 348, 379, 379, 382, 382, 406, 406, 530, 530, 544, 544, 568, 568, 579, 579, 619, 619, 754, 754], "q = (1/2, 0, 0)": [67, 76, 76, 89, 90, 91, 100, 100, 106, 111, 114, 115, 140, 140, 149, 152, 154, 165, 168, 172, 174, 178, 182, 186, 188, 202, 209, 225, 228, 235, 267, 272, 273, 281, 295, 298, 300, 304, 321, 334, 350, 358, 361, 378, 397, 416, 418, 424, 490, 497, 521, 523, 584, 590, 605, 609, 640, 648, 734, 735], "q = (1/2, 1/2, 1/2)": [71, 71, 85, 85, 92, 92, 107, 107, 109, 109, 114, 114, 124, 124, 130, 130, 130, 130, 170, 170, 190, 190, 200, 200, 208, 208, 220, 220, 251, 251, 252, 252, 275, 275, 294, 294, 320, 320, 340, 340, 344, 344, 365, 365, 421, 421, 426, 426, 536, 536, 567, 567, 571, 571, 577, 577, 595, 595, 728, 728], "q = (0, 1/2, 1/2)": [72, 72, 83, 83, 91, 91, 95, 95, 112, 112, 113, 113, 151, 151, 154, 154, 168, 168, 169, 169, 175, 175, 188, 188, 205, 205, 213, 213, 235, 235, 257, 257, 262, 262, 304, 304, 315, 315, 332, 332, 355, 355, 357, 357, 408, 408, 410, 410, 502, 502, 519, 519, 583, 583, 603, 603, 637, 637, 736, 736], "q = (1/2, 0, 1/2)": [75, 75, 79, 79, 93, 93, 100, 100, 110, 110, 122, 122, 131, 131, 146, 146, 156, 156, 162, 162, 174, 174, 191, 191, 193, 193, 213, 213, 251, 251, 258, 258, 277, 277, 301, 301, 305, 305, 331, 331, 345, 345, 376, 376, 402, 402, 422, 422, 493, 493, 533, 533, 587, 587, 605, 605, 625, 625, 738, 738], "q = (1/2, 1/2, 0)": [79, 79, 82, 82, 96, 96, 98, 98, 110, 110, 112, 112, 123, 123, 131, 131, 165, 165, 171, 171, 175, 175, 199, 199, 210, 210, 216, 216, 247, 247, 257, 257, 276, 276, 293, 293, 303, 303, 334, 334, 358, 358, 372, 372, 403, 403, 435, 435, 531, 531, 560, 560, 570, 570, 578, 578, 619, 619, 724, 724], "q = (0, 1/2, 0)": [81, 81, 84, 84, 95, 95, 98, 98, 102, 102, 123, 123, 126, 126, 151, 151, 156, 156, 171, 171, 180, 180, 194, 194, 204, 204, 221, 221, 237, 237, 252, 252, 279, 279, 290, 290, 317, 317, 345, 345, 353, 353, 357, 357, 382, 382, 426, 426, 502, 502, 529, 529, 591, 591, 604, 604, 612, 612, 739, 739]}, "dispersion_cm-1": {"(ζ, 0, 0)": {"ζ = 0": [0, 0, 0, 85, 98, 102, 105, 107, 109, 114, 115, 123, 129, 136, 136, 139, 142, 143, 146, 153, 167, 189, 200, 206, 210, 213, 217, 226, 233, 245, 254, 255, 262, 268, 285, 299, 313, 318, 327, 333, 343, 355, 367, 368, 369, 404, 415, 422, 516, 549, 551, 563, 565, 571, 577, 583, 596, 598, 714, 789], "ζ = 1/4*": [53, 62, 79, 89, 94, 98, 103, 104, 108, 112, 117, 126, 131, 131, 135, 147, 149, 151, 158, 159, 165, 176, 189, 200, 204, 213, 216, 221, 238, 247, 253, 263, 271, 279, 285, 294, 314, 325, 328, 329, 337, 355, 361, 379, 392, 403, 413, 422, 509, 516, 528, 532, 579, 584, 596, 603, 617, 618, 727, 766], "ζ = 1/2": [67, 76, 76, 89, 90, 91, 100, 100, 106, 111, 114, 115, 140, 140, 149, 152, 154, 165, 168, 172, 174, 178, 182, 186, 188, 202, 209, 225, 228, 235, 267, 272, 273, 281, 295, 298, 300, 304, 321, 334, 350, 358, 361, 378, 397, 416, 418, 424, 490, 497, 521, 523, 584, 590, 605, 609, 640, 648, 734, 735]}, "(0, ζ, 0)": {"ζ = 0": [0, 0, 0, 85, 98, 102, 105, 107, 109, 114, 115, 123, 129, 136, 136, 139, 142, 143, 146, 153, 167, 189, 200, 206, 210, 213, 217, 226, 233, 245, 254, 255, 262, 268, 285, 299, 313, 318, 327, 333, 343, 355, 367, 368, 369, 404, 415, 422, 516, 549, 551, 563, 565, 571, 577, 583, 596, 598, 714, 789], "ζ = 1/4*": [44, 47, 74, 90, 92, 100, 101, 108, 110, 114, 119, 125, 128, 130, 130, 135, 146, 156, 159, 166, 167, 190, 199, 199, 209, 212, 219, 224, 233, 245, 246, 264, 264, 272, 287, 301, 317, 322, 326, 337, 344, 350, 361, 366, 382, 392, 422, 426, 508, 523, 537, 538, 586, 587, 590, 598, 598, 606, 719, 772], "ζ = 1/2": [81, 81, 84, 84, 95, 95, 98, 98, 102, 102, 123, 123, 126, 126, 151, 151, 156, 156, 171, 171, 180, 180, 194, 194, 204, 204, 221, 221, 237, 237, 252, 252, 279, 279, 290, 290, 317, 317, 345, 345, 353, 353, 357, 357, 382, 382, 426, 426, 502, 502, 529, 529, 591, 591, 604, 604, 612, 612, 739, 739]}, "(0, 0, ζ)": {"ζ = 0": [0, 0, 0, 85, 98, 102, 105, 107, 109, 114, 115, 123, 129, 136, 136, 139, 142, 143, 146, 153, 167, 189, 200, 206, 210, 213, 217, 226, 233, 245, 254, 255, 262, 268, 285, 299, 313, 318, 327, 333, 343, 355, 367, 368, 369, 404, 415, 422, 516, 549, 551, 563, 565, 571, 577, 583, 596, 598, 714, 789], "ζ = 1/4*": [31, 33, 61, 79, 83, 103, 107, 109, 110, 114, 120, 131, 132, 134, 138, 143, 144, 146, 147, 156, 165, 181, 189, 203, 207, 208, 225, 227, 234, 243, 253, 254, 267, 269, 289, 298, 314, 318, 335, 336, 341, 356, 358, 374, 378, 404, 410, 413, 522, 540, 543, 556, 566, 570, 577, 582, 609, 610, 727, 779], "ζ = 1/2": [58, 58, 62, 62, 106, 106, 110, 110, 112, 112, 123, 123, 126, 126, 141, 141, 154, 154, 161, 161, 167, 167, 184, 184, 207, 207, 228, 228, 237, 237, 253, 253, 272, 272, 295, 295, 317, 317, 339, 339, 348, 348, 379, 379, 382, 382, 406, 406, 530, 530, 544, 544, 568, 568, 579, 579, 619, 619, 754, 754]}}, "density_of_states": {"bin_width_cm-1": 40, "percent_of_modes": [0, 4, 15, 12, 9, 8, 9, 6, 7, 5, 5, 0, 2, 5, 6, 4, 0, 0, 3, 0]}, "mean_frequency_cm-1": 293, "mean_frequency_by_element_cm-1": {"Sr": 129, "In": 184, "Re": 192, "O": 383}, "debye_temperature_of_the_mean_frequency_K": 562, "widest_gap_cm-1": 66, "branch_groups": [{"branches": 48, "range_cm-1": [0, 435], "kinetic_energy_percent": {"O": 51, "Sr": 25, "In": 12, "Re": 12}}, {"branches": 10, "range_cm-1": [490, 648], "kinetic_energy_percent": {"O": 97}}, {"branches": 2, "range_cm-1": [714, 789], "kinetic_energy_percent": {"O": 97}}], "zero_point_energy_meV_per_atom": 54.5, "vibrational_free_energy_meV_per_atom": {"50 K": 54, "100 K": 52, "200 K": 40, "298 K": 20, "600 K": -82, "1000 K": -273}, "vibrational_entropy_J_per_K_mol_atoms": {"50 K": 1.8, "100 K": 6.7, "200 K": 16.3, "298 K": 23.9, "600 K": 39.5, "1000 K": 51.8}, "isochoric_heat_capacity_J_per_K_mol_atoms": {"50 K": 4.2, "100 K": 10.3, "200 K": 17.3, "298 K": 20.6, "600 K": 23.6, "1000 K": 24.4}, "isochoric_specific_heat_at_298_K_J_per_g_K": 0.359, "mean_on_site_force_constant_N_per_m": {"Sr": 101, "In": 267, "Re": 566, "O": 166}, "rms_displacement_along_one_axis_at_298_K_Å": {"Sr": 0.086, "In": 0.06, "Re": 0.053, "O": 0.092}, "rms_displacement_along_one_axis_at_0_K_Å": {"Sr": 0.041, "In": 0.031, "Re": 0.026, "O": 0.06}, "rms_displacement_by_axis_at_298_K_Å": {"Sr": {"a": 0.086, "b": 0.088, "c": 0.085}, "In": {"a": 0.061, "b": 0.059, "c": 0.06}, "Re": {"a": 0.053, "b": 0.053, "c": 0.052}, "O": {"a": 0.089, "b": 0.094, "c": 0.09}}}, "ground_state": {"method": "r²SCAN", "program": "dft", "energy_above_hull_meV_per_atom": 37, "magnetic_order": "ferromagnetic"}, "notes_on_the_results": {"notes": ["With so small a gap the electrons are smeared by 0.15 eV, as a metal's are, which can put some of them across it.", "The band gap in r²SCAN is too small for Born charges, so the LO–TO splitting is left out near Γ, and the top of each band of modes may be too low. So may the highest frequency, and any gap between the bands may be too wide or not be real.", "The zone's boundary is listed only where a wave doubles the cell. The softest mode there has 33% of its kinetic energy on Sr, 31% on Re, 22% on In and 14% on O, and moves the atoms mostly along a.", "The forces are those of its calculated ferromagnetic order at 0 K.", "The remaining notes are on the crystal's structure and ground state.", "Without a U, the gap in r²SCAN of a compound with moments on an open d shell can be several times too narrow."]}, "run_times": {"this_property": ["r²SCAN single point, 145 runs (spin-polarised): from 33 s (20 atoms, 192 k-points) to 6.1 min (40 atoms, 96 k-points) on 16 vCPUs, summing to 4.3 h.", "phonopy, phonon spectrum and thermal properties from given force constants (20 atoms): 2 s on 4 vCPUs (AMD EPYC).", "phonopy, phonon density of states from given force constants (20 atoms): 2 s on 4 vCPUs (AMD EPYC).", "phonopy, phonon dispersion from given force constants (20 atoms): 2 s on 4 vCPUs (AMD EPYC).", "Together these used 69 vCPU-hours."]}}